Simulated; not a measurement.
{"formula": "In", "space_group": "I4/mmm", "property": "relaxed structure and ground state", "method": {"name": "SCAN", "program": "VASP 6.6.1", "in_general": "The crystal is relaxed with density functional theory in VASP, a plane-wave PAW code, using SCAN, a meta-GGA functional, with spin. DFT starts from a learned potential's guess (PET-MAD or PET-OMat) where that lies near the starting structure, and from the starting structure too where the guess goes far. A few collinear magnetic orders are tried wherever a moment survives, and the relaxation keeps the starting symmetry unless such an order lowers it. All this is at 0 K, for perfectly ordered crystals, without zero-point energy, spin–orbit coupling, a Hubbard U or long-range dispersion forces. VASP gives the energies, forces and stresses, and our own optimiser moves the atoms and the cell, with the stress corrected for the finite cutoff."}, "structure": {"cell": {"a": 3.157, "c": 5.231}, "sites": [["In", "2a", 0, 0, 0]], "relaxed_in": "SCAN", "starting_structure": "a measured one from the Crystallography Open Database", "before_relaxation": {"space_group": "I4/mmm", "cell": {"a": 3.251, "c": 4.947}, "sites": [["In", "2a", 0, 0, 0]]}}, "values": {"volume_Å3_per_atom": 26.07, "density_g_per_cm3": 7.31, "formation_energy_eV_per_atom": 0.0, "band_gap_eV": 0.0, "magnetic_order": "none"}, "measured": ["Measured at an unlisted temperature: a = 3.251 Å and c = 4.947 Å (Moshopoulou et al., Acta Crystallographica B, 2006; COD 2100456). The relaxed volume is 0.3% smaller."], "notes_on_the_results": {"notes": ["Relaxed In: space group I4/mmm, 1 atom in the primitive cell, 26.07 Å³ per atom, 7.31 g/cm³", "Neighbours: In has 12 In (4 at 3.16 and 8 at 3.44 Å) [cuboctahedron].", "Formation energy: 0.000 eV per atom, from tetragonal In (space group I4/mmm).", "Magnetism: no moments survive from a start with parallel spins.", "Band gap (SCAN): none, so it is a metal. The density of states at the Fermi level, averaged over about 0.1 eV, is 0.40 per eV per atom."]}, "run_times": {"this_calculation": ["VASP, SCAN single point (1 atom, 200 k-points, spin-polarised, light settings): 37 s on 4 vCPUs (AMD EPYC).", "The learned potential PET-OMat, finite-difference Hessian to precondition DFT's relaxation, 2 runs (1 atom): 10 s each on 4 vCPUs (AMD EPYC).", "VASP, SCAN relaxation (1 atom, 2,000 k-points, 8 steps): 4.9 min on 4 vCPUs (AMD EPYC).", "VASP, SCAN relaxation (1 atom, 17×17×17 k-mesh, 5 steps): 2.8 min on 16 vCPUs (AMD EPYC).", "VASP, SCAN single point with band energies (1 atom, 2,000 k-points, bands at 349 k-points): 82 s on 4 vCPUs (Intel Xeon).", "Together these used 74 vCPU-minutes."]}}